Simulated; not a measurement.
{"formula": "Ag2Sc2HfS6", "space_group": "P-31m", "property": "electronic permittivity and Born charges", "method": {"name": "HSE06 perturbation theory, with the ions held, on the structure from r²SCAN", "program": "dft", "known_error": "In our tests of HSE06 on 19 crystals without moments, the electronic permittivity was typically 2% from the measured one, and at worst 35% too low."}, "notes": ["The indices and the reflectance, at normal incidence, hold well below the gap and above the vibrations, and the polarisability is by Clausius and Mossotti's relation. A single permittivity is a mean over directions, and the single index and the reflectance follow from the mean electronic permittivity. The principal indices are listed lowest first, and the birefringence is their spread.", "Tensors have x along a and y in the plane of a and b, and a Born tensor is that of the atom at its site's listed position, with a row for each direction of the field.", "The structure's stability wasn't tested in HSE06.", "The values leave out spin–orbit coupling.", "The remaining notes are on the crystal's structure and ground state.", "r²SCAN puts Cu's and Ag's filled d levels too high, so such a compound's gap is typically 0.6 to 1.1 eV too narrow, and can close."], "caution": "Some of these results are doubtful; see the notes after them.", "structure": {"cell": {"a": 6.383, "c": 6.392}, "sites": [["Ag", "2c", "1/3", "2/3", 0], ["Sc", "2d", "1/3", "2/3", 0.5], ["Hf", "1b", 0, 0, 0.5], ["S", "6k", 0.3284, 0, 0.2735]], "relaxed_in": "r²SCAN", "starting_structure": "a calculated one from the Alexandria database"}, "values": {"electronic_permittivity": 7.45, "refractive_index": 2.73, "principal_refractive_indices": [2.625, 2.782, 2.782], "birefringence": 0.157, "reflectance_below_the_gap": 0.215, "electronic_polarisability_Å3_per_formula_unit": 36.8, "electronic_permittivity_tensor": [[7.74, 0, 0], [0, 7.74, 0], [0, 0, 6.89]], "born_charges_e": [{"site": "Ag", "mean": 1.52, "tensor": [[1.48, 0, 0], [0, 1.48, 0], [0, 0, 1.6]]}, {"site": "Sc", "mean": 3.56, "tensor": [[4.15, 0, 0], [0, 4.15, 0], [0, 0, 2.38]]}, {"site": "Hf", "mean": 5.53, "tensor": [[6.42, 0, 0], [0, 6.42, 0], [0, 0, 3.76]]}, {"site": "S", "mean": -2.61, "tensor": [[-3.07, 0, 0.58], [0, -2.82, 0], [0.46, 0, -1.95]]}]}, "ground_state": {"method": "r²SCAN", "program": "dft", "energy_above_hull_meV_per_atom": 20, "magnetic_order": "none"}, "notes_on_the_results": {"notes": ["Where the gap without exact exchange is narrow or closed, as it is here, HSE06's electronic permittivity can be far off.", "The remaining notes are on the crystal's structure and ground state.", "The crystal's relaxation began in space group C2/m with 11 atoms in the primitive cell, and ended within 0.03 Å of the higher symmetry of space group P-31m."]}, "run_times": {"this_property": ["HSE06 single point (11 atoms, 3×3×3 k-mesh): 12 s on 16 vCPUs (AMD EPYC).", "HSE06 DFPT permittivity and Born charges with their ground state (11 atoms, 3×3×3 k-mesh, further k-points of its own for the field's response): 3.2 min on 16 vCPUs (AMD EPYC).", "Together these used 55 vCPU-minutes."]}}